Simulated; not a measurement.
{"formula": "Sr2ZnMoO6", "space_group": "P2_1/c", "property": "relaxed structure and formation energy", "method": {"name": "r²SCAN", "program": "dft", "known_error": "On oxides and halides in our tests, it missed measured formation enthalpies by 0.07 eV per atom and volumes by 1% on average. Its competing phases and elements may have used any of our builds. Put on one zero, their energies agreed within 0.13 meV per atom in nine of ten, but about one magnetic run in fifty ended in another state."}, "notes": ["A learned potential took the relaxation's first steps, and DFT finished it. No distortion of lower symmetry was looked for, except any that an order of spins or orbitals brings, so the crystal may be unstable against one.", "The hull is built from a list of measured and predicted phases of these elements, in the same method. Most of those were relaxed by a learned potential and then loosely by DFT, which in a few left the potential's cell as it was.", "In our tests the cohesive energies of 22 transition metals missed by 0.4 eV per atom on average, and a compound carries its elements' errors in proportion.", "A label such as O1 counts that element's sites, in the structure's order.", "The formation energy is relative to fcc Sr (ferromagnetic in r²SCAN, unlike the real metal; the moments lower that metal by about 8 meV per Sr atom), hcp Zn, bcc Mo and O₂ molecules.", "The gap in r²SCAN is typically 20 to 30% too narrow, by our tests."], "structure": {"cell": {"a": 5.616, "b": 5.594, "c": 9.694, "beta": 125.34}, "sites": [["Sr", "4e", 0.2524, 0.0174, 0.7495], ["Zn", "2a", 0, 0, 0], ["Mo", "2d", 0.5, 0, 0.5], ["O", "4e", 0.2082, 0.0061, 0.2608], ["O", "4e", 0.2661, 0.7172, 0.027], ["O", "4e", 0.3119, 0.2371, 0.0274]], "relaxed_in": "r²SCAN", "before_relaxation": {"source": "a calculated one from the Alexandria database", "space_group": "P2_1/c", "cell": {"a": 5.679, "b": 5.68, "c": 9.838, "beta": 125.22}, "sites": [["Sr", "4e", 0.2536, 0.0249, 0.7493], ["Zn", "2a", 0, 0, 0], ["Mo", "2d", 0.5, 0, 0.5], ["O", "4e", 0.2023, 0.0101, 0.2614], ["O", "4e", 0.2628, 0.7113, 0.0302], ["O", "4e", 0.3221, 0.2311, 0.0316]]}}, "values": {"formation_energy_eV_per_atom": -2.593, "energy_above_hull_meV_per_atom": 2, "cohesive_energy_eV_per_atom": 5.37, "band_gap_eV": 2.53, "gap_is_direct": false, "least_direct_gap_eV": 2.72, "density_g_per_cm3": 5.78, "volume_Å3_per_atom": 12.42, "magnetic_order": "none", "dimensions_of_bonding": 3, "is_polar": false, "nearest_neighbours_Å": {"Mo–O": 1.92, "Zn–O": 2.08, "Sr–O": 2.53}, "neighbours": {"Sr": "12 O at 2.53 to 3.14 Å [distorted SrO₁₂ cuboctahedron]", "Zn": "6 O (2 at 2.08 and 4 at 2.09 Å) [ZnO₆ octahedron]", "Mo": "6 O at 1.92 Å [MoO₆ octahedron]", "O1": "1 Mo at 1.92 Å, 1 Zn at 2.08 Å (Mo–O–Zn 163°) and 4 Sr at 2.53 to 3.09 Å", "O2": "1 Mo at 1.92 Å, 1 Zn at 2.09 Å (Mo–O–Zn 164°) and 4 Sr at 2.56 to 3.13 Å", "O3": "1 Mo at 1.92 Å, 1 Zn at 2.09 Å (Mo–O–Zn 163°) and 4 Sr (3 at 2.56 to 2.80 and 1 at 3.14 Å)"}, "shortest_distances_of_other_pairs_Å": {"Sr–Zn": 3.34, "Sr–Mo": 3.35, "Sr–Sr": 3.94, "Zn–Mo": 3.95}, "lowest_mixture_of_other_formulas": [{"formula": "Sr3MoO6", "space_group": "P1", "share_of_atoms": 0.5, "formation_energy_eV_per_atom": -2.873, "structure_is_by_analogy": true}, {"formula": "SrMoO4", "space_group": "I4_1/a", "share_of_atoms": 0.3, "formation_energy_eV_per_atom": -2.772, "structure_is_from": "the Materials Project"}, {"formula": "ZnO", "space_group": "P6_3mc", "share_of_atoms": 0.2, "formation_energy_eV_per_atom": -1.636, "structure_is_from": "the Materials Project"}], "energy_above_that_mixture_meV_per_atom": 2}, "measured": ["Measured on Sr2ZnMoO6 (I4/m): band gap 2.7 eV (powder, diffuse reflectance).", "Measured on Sr2ZnMoO6 (I4/m): volume 12.46 Å³/atom (diffraction)."], "notes_on_the_results": {"notes": ["Through its 12 O, Sr shares faces with 6 Sr, 4 Zn and 4 Mo, and corners with 12 Sr. Through its 6 O, Zn shares faces with 8 Sr, and corners with 6 Mo. Through its 6 O, Mo shares faces with 8 Sr, and corners with 6 Zn.", "Another structure of this formula, a measured one (COD 1563082) in space group I4/m, lies 1 meV per atom above the crystal, which counts as a tie, and has nearly the same volume.", "No moments survive from a start with parallel spins.", "The band gap is indirect, from the zone-boundary point k = (0.5, 0, 0) to Γ. The least direct gap lies at the zone-boundary point k = (0.5, 0, 0). Here k is in the reciprocal axes of the conventional cell."]}, "run_times": {"relaxation_and_ground_state": ["The learned potential PET-MAD, first guess at the structure, which DFT may not use (20 atoms): 14 s on 4 vCPUs (AMD EPYC).", "r²SCAN single point (20 atoms, 36 k-points, spin-polarised): 20 s on 4 vCPUs (AMD EPYC).", "r²SCAN single point (20 atoms, 150 k-points): 9 s on 16 vCPUs (AMD EPYC).", "r²SCAN relaxation (20 atoms, 36 k-points, 4 steps): 7 s on 16 vCPUs (AMD EPYC).", "r²SCAN single point with band energies, 2 runs (20 atoms, 36 k-points): 9 s (bands at 60 k-points) and 15 s (bands at 92 k-points) on 16 vCPUs (AMD EPYC).", "r²SCAN single point with band energies (20 atoms, 36 k-points, bands at 10 k-points): 12 s on 4 vCPUs (AMD EPYC).", "Together these used 14 vCPU-minutes."]}}